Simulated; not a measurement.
{"formula": "NiRhO2", "space_group": "Pmmm", "property": "plasma frequency and Fermi velocity", "method": {"name": "r²SCAN+U (U = 2.4 eV on Ni)", "program": "The DFT code and BoltzTraP2 26.3.1", "known_error": "In our tests on 28 metals, its plasma frequencies missed the measured ones by 13% in the median and were mostly too high, most of all in the magnets Fe and FeSn, at 1.7 and 2.6 times the measured."}, "notes": ["BoltzTraP2 interpolated the bands from 720 irreducible k-points. The sums over the Fermi surface are at 300 K, without spin–orbit coupling. The plasma frequency is Drude's, unscreened. All electrons are taken to have one mean free path λ, which isn't calculated. Correlations that make electrons heavier are left out."], "caution": "The crystal's structure or ground state is in some doubt; see the notes after the results.", "structure": {"cell": {"a": 2.708, "b": 3.086, "c": 5.158}, "sites": [["Ni", "1a", 0, 0, 0], ["Rh", "1h", 0.5, 0.5, 0.5], ["O", "2s", 0.5, 0, 0.2461]], "relaxed_in": "r²SCAN+U (U = 2.4 eV on Ni)", "starting_structure": "a calculated one from the Alexandria database"}, "values": {"plasma_frequency_eV": 4.12, "rms_fermi_velocity_1e5_m_per_s": 3.92, "resistivity_times_mean_free_path_1e-16_ohm_m2": 14.3, "lowest_plasma_frequency_eV": 1.87, "highest_plasma_frequency_eV": 6.41, "resistivity_times_mean_free_path_along_best_axis_1e-16_ohm_m2": 7.84, "resistivity_times_mean_free_path_along_worst_axis_1e-16_ohm_m2": 29.6}, "ground_state": {"method": "r²SCAN+U", "program": "dft", "energy_above_hull_meV_per_atom": 176, "magnetic_order": "none"}, "notes_on_the_results": {"notes": ["The plasma frequency is 6.41 eV along a, 2.53 along c and 1.87 along b, with a root mean square of 4.12. On their own k-mesh, these sums have 0.46 states per eV and atom at the Fermi level.", "The resistivity times λ is 7.84 × 10⁻¹⁶ Ω m² along a, 20.4 along c and 29.6 along b, with a harmonic mean of 14.3.", "The remaining notes are on the crystal's structure and ground state.", "Another structure of this formula, one from Alexandria in space group R-3m, lies 42 meV per atom below the crystal.", "The crystal comes out as a metal with its U, which suits insulators: a U favours moments, and an order of charges or orbitals that would open a gap can be missed."]}, "run_times": {"this_property": ["r²SCAN+U single point with band energies, 2 runs (4 atoms, 4,992 k-points): 37 s (bands at 320 k-points) and 39 s (bands at 288 k-points) on 4 vCPUs.", "r²SCAN+U single point with band energies (4 atoms, 4,992 k-points, bands at 720 k-points): 11 s on 16 vCPUs (AMD EPYC).", "BoltzTraP2, band interpolation and Boltzmann transport, 2 runs (4 atoms, 3 bands): 7 s (288 irreducible k-points) and 8 s (720 irreducible k-points) on 4 vCPUs (Intel Xeon).", "Together these used 9.0 vCPU-minutes."]}}